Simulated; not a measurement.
{"property": "energy of a planar fault", "host": "Hf", "host_structure": "hcp", "fault": "I1 stacking fault on (0 0 0 1)", "condition": "−3% of normal strain", "series": ["The I1 stacking fault on (0 0 0 1) in hcp Hf, by normal strain"], "definition": "The energy is the excess over the perfect crystal, for each unit of the fault's area. The strain lies along the normal, with the plane's lattice held. Every functional's energy is at r²SCAN's constant normal stress, and counts the work done against that, which is most of the strain's effect, so their agreement on it says little.", "method": "r²SCAN, with plane waves and PAW, in a periodic cell of 11 atoms with no vacuum, and one fault in its 27 Å. The stacking defines the structure, so none was searched for. The atoms and the cell relaxed along the normal, keeping the threefold symmetry. The plane waves faded out smoothly about a cutoff of 330 eV, with Gaussian smearing of 0.2 eV, and energies are taken to zero width. It was relaxed on 19×19×3 (generalised) k-points, and its energy is on 35×35×4 (generalised). The DFT code's search for lower electronic states ran on each final structure, and included magnetic ones. PBEsol, RPBE and LDA repeated it as single points on r²SCAN's structures, at 300, 300 and 300 eV. The structures were scaled by 0.989 for PBEsol, 1.012 for RPBE and 0.977 for LDA, which brings the pure host to that functional's own volume. There is no spin–orbit coupling, and no vibration or temperature. Neighbours are listed out to 3.81 Å, or to 1.22 times the nearest one's distance if that is more.", "known_errors": "Against measured intrinsic faults in eight fcc metals, three of them from compilations, the median error was 7% (11 mJ/m²) in r²SCAN, 9% in PBEsol and 21% in RPBE. Other stackings weren't checked, nor any hcp metal but Co. Cells half as long again moved 14 faults' energies by 1.2 mJ/m² (0.5%) on average, and at most by 9 (2.5%). A metal's expansion is an estimate, corrected by the finer mesh's stress and a guessed stiffness, and can differ by 0.05 Å from its relaxed structure's. The effect of strain or of carriers hasn't been checked against measurements.", "fault_energy_mJ_per_m2": {"r2SCAN": 237, "PBEsol": 218, "RPBE": 202, "LDA": 224}, "agreement": "The methods agree on the sign. They span 35, or 16% of their mean size.", "at_the_fault_r2SCAN": {"energy_for_each_cell_of_the_plane_meV": 131.0, "area_of_that_cell_ang2": 8.86, "on_the_coarser_mesh_mJ_per_m2": 238, "expansion_along_the_normal_ang": 0.05, "layers_by_cubic_or_hexagonal_stacking": "hhhhhchhhhh", "nearest_inequivalent_atoms": [{"element": "Hf", "height_ang": -4.93, "stacking": "hexagonal", "neighbours_ang": "3 Hf at 3.060, 3 Hf at 3.076, 6 Hf at 3.199"}, {"element": "Hf", "height_ang": -2.47, "stacking": "hexagonal", "neighbours_ang": "3 Hf at 3.076, 3 Hf at 3.081, 6 Hf at 3.199"}, {"element": "Hf", "height_ang": 0.0, "stacking": "cubic", "neighbours_ang": "6 Hf at 3.081, 6 Hf at 3.199"}]}, "perfect_crystal_r2SCAN": {"space_group": "P6_3/mmc (194)", "unstrained_cell_to_which_the_indices_refer": {"a_ang": 3.198, "b_ang": 3.198, "c_ang": 5.047, "alpha": 90.0, "beta": 90.0, "gamma": 120.0}, "bulk_modulus_at_fixed_shape_and_sites_GPa": 110, "stress_xx_yy_zz_GPa_tension_positive": [-2.1, -2.1, -6.6], "atoms": [{"element": "Hf", "neighbours_ang": "6 Hf at 3.066, 6 Hf at 3.199"}]}, "structure_r2SCAN": {"space_group": "R-3m (166)", "cell_ang": [[3.199, 0.0, 0.0], [1.599, 2.77, 0.0], [-1.599, 0.923, 26.979]], "atoms_ang": ["Hf 0.000 0.000 -0.026", "Hf 1.599 0.923 2.420", "Hf 1.599 2.770 4.873", "Hf 1.599 0.923 7.313", "Hf 1.599 2.770 9.773", "Hf 1.599 0.923 12.239", "Hf 0.000 1.847 14.705", "Hf 1.599 0.923 17.165", "Hf 0.000 1.847 19.605", "Hf 1.599 0.923 22.058", "Hf 0.000 1.847 24.504"]}, "run_times": ["r²SCAN relaxation of the perfect crystal, in the DFT code (2 atoms): 20 s on 8 vCPUs (AMD EPYC).", "r²SCAN relaxation of a fault, with single points of it and of the perfect crystal, in the DFT code (11 atoms): 355 s on 16 vCPUs (AMD EPYC 9755).", "PBEsol search for the perfect crystal's volume, in the DFT code (2 atoms): 12 s on 8 vCPUs (Intel Xeon).", "PBEsol single points on r²SCAN's structures, in the DFT code (11 atoms): 133 s on 16 vCPUs (Intel Xeon 6975P-C).", "RPBE search for the perfect crystal's volume, in the DFT code (2 atoms): 15 s on 8 vCPUs (Intel Xeon).", "RPBE single points on r²SCAN's structures, in the DFT code (11 atoms): 154 s on 16 vCPUs (Intel Xeon 6975P-C).", "LDA search for the perfect crystal's volume, in the DFT code (2 atoms): 11 s on 8 vCPUs (Intel Xeon).", "LDA single points on r²SCAN's structures, in the DFT code (11 atoms): 127 s on 16 vCPUs (Intel Xeon 6975P-C)."]}